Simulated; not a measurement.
{"series": "Core levels after adsorption of compounds of Co on bare Ir(111)", "what_changes": "the ligands", "about": "These values are gathered from the members' own records, and the series may have further members that aren't given here. A pair of members is compared in the methods that have both. The methods disagree on it if two put it in opposite orders, each by more than any stated margin, and it's otherwise too close to tell if one is within that margin. Signs are counted likewise. A percentage is null where the mean size is within the margin. Agreement between methods doesn't show that they're right.", "quantities": [{"quantity": "Co 2p3/2 binding energy from the Fermi level, in eV", "methods_and_checks": ["Plane-wave PAW DFT in VASP 6.6.1, as the difference of total energies with and without a core hole, corrected on a surface for the hole's periodic images. Each functional takes the same structure, which r²SCAN+rVV10 in our DFT code relaxed, mostly from a learned potential's proposal. Each element's binding energies are tied to one measured line, so the functionals' agreement on their size shows little, and it's their changes between members that test them. The runs have a frozen core, and on our test molecules r²SCAN's 2p shifts of Al, Si, P and S were on average 6 to 7% larger than all-electron PySCF's, by up to 0.6 eV, and some metals' were off by as large a share or more. A small shift whose initial- and final-state parts nearly cancel can be off by a larger one. A member with unlike atoms of an element gives the sort that its note names. Unless the quantity names an element, that atom can be of another element from one member to the next, as the one that binds comes first. Outside metals each face has its own zero, its vacuum level, so a change of binding energy between faces includes that of their potentials, and spectra wouldn't show it as it stands. Members can differ in their site and coverage, and their own records have the known errors."], "members": [{"member": "Co(CO)3(NO)", "note": "2p3/2 of Co in Co(CO)3(NO), bonded to N and 3 C; its sort is unchecked against measurements", "r²SCAN": 779.07, "RPBE": 779.11, "PBEsol": 779.13}, {"member": "CoCp(CO)2", "note": "2p3/2 of Co in CoCp(CO)2, bonded to 7 C, and to 2 Ir of the surface; its own record has a doubt; its sort is unchecked against measurements", "r²SCAN": 778.85, "RPBE": 778.87, "PBEsol": 778.9}, {"member": "CoCp2", "note": "2p3/2 of Co in CoCp2, bonded to 6 C, and to 3 Ir of the surface; its own record has a doubt; its sort is unchecked against measurements", "r²SCAN": 778.26, "RPBE": 778.27, "PBEsol": 778.3}], "agreement": {"margin": 0.1, "all methods": {"on_each_member's_sign": {"agree": 3, "disagree": 0}, "on_each_pair's_order": {"agree": 3, "disagree": 0}}, "RPBE against r²SCAN": {"on_each_member's_sign": {"agree": 3, "disagree": 0}, "on_each_pair's_order": {"agree": 3, "disagree": 0}, "mean_difference": 0.0233, "mean_absolute_difference_as_percent_of_the_mean_size": 0.0, "mean_absolute_difference_in_changes_between_members_as_percent_of_their_mean_size": 3.7}, "PBEsol against r²SCAN": {"on_each_member's_sign": {"agree": 3, "disagree": 0}, "on_each_pair's_order": {"agree": 3, "disagree": 0}, "mean_difference": 0.05, "mean_absolute_difference_as_percent_of_the_mean_size": 0.0, "mean_absolute_difference_in_changes_between_members_as_percent_of_their_mean_size": 2.5}}}, {"quantity": "shift of the named atom's line from the free molecule's, in eV", "methods_and_checks": ["Plane-wave PAW DFT in VASP 6.6.1, as the difference of total energies with and without a core hole, corrected on a surface for the hole's periodic images. Each functional takes the same structure, which r²SCAN+rVV10 in our DFT code relaxed, mostly from a learned potential's proposal. Each element's binding energies are tied to one measured line, so the functionals' agreement on their size shows little, and it's their changes between members that test them. The runs have a frozen core, and on our test molecules r²SCAN's 2p shifts of Al, Si, P and S were on average 6 to 7% larger than all-electron PySCF's, by up to 0.6 eV, and some metals' were off by as large a share or more. A small shift whose initial- and final-state parts nearly cancel can be off by a larger one. A member with unlike atoms of an element gives the sort that its note names. Unless the quantity names an element, that atom can be of another element from one member to the next, as the one that binds comes first. Outside metals each face has its own zero, its vacuum level, so a change of binding energy between faces includes that of their potentials, and spectra wouldn't show it as it stands. Members can differ in their site and coverage, and their own records have the known errors."], "members": [{"member": "Co(CO)3(NO)", "note": "2p3/2 of Co in Co(CO)3(NO), bonded to N and 3 C; counted from free Co(CO)3(NO)'s Co bonded to N and 3 C; its sort is unchecked against measurements", "r²SCAN": -3.13, "RPBE": -3.12, "PBEsol": -2.92}, {"member": "CoCp(CO)2", "note": "2p3/2 of Co in CoCp(CO)2, bonded to 7 C, and to 2 Ir of the surface; counted from free CoCp(CO)2's Co bonded to 7 C; its own record has a doubt; its sort is unchecked against measurements", "r²SCAN": -2.06, "RPBE": -2.11, "PBEsol": -1.89}], "agreement": {"margin": 0.1, "all methods": {"on_each_member's_sign": {"agree": 2, "disagree": 0}, "on_each_pair's_order": {"agree": 1, "disagree": 0}}, "RPBE against r²SCAN": {"on_each_member's_sign": {"agree": 2, "disagree": 0}, "on_each_pair's_order": {"agree": 1, "disagree": 0}, "mean_difference": -0.02, "mean_absolute_difference_as_percent_of_the_mean_size": 1.2, "mean_absolute_difference_in_changes_between_members_as_percent_of_their_mean_size": 5.6}, "PBEsol against r²SCAN": {"on_each_member's_sign": {"agree": 2, "disagree": 0}, "on_each_pair's_order": {"agree": 1, "disagree": 0}, "mean_difference": 0.19, "mean_absolute_difference_as_percent_of_the_mean_size": 7.3, "mean_absolute_difference_in_changes_between_members_as_percent_of_their_mean_size": 3.7}}}, {"quantity": "C 1s binding energy from the Fermi level, in eV", "methods_and_checks": ["Plane-wave PAW DFT in VASP 6.6.1, as the difference of total energies with and without a core hole, corrected on a surface for the hole's periodic images. Each functional takes the same structure, which r²SCAN+rVV10 in our DFT code relaxed, mostly from a learned potential's proposal. Each element's binding energies are tied to one measured line, so the functionals' agreement on their size shows little, and it's their changes between members that test them. The runs have a frozen core, and on our test molecules r²SCAN's 2p shifts of Al, Si, P and S were on average 6 to 7% larger than all-electron PySCF's, by up to 0.6 eV, and some metals' were off by as large a share or more. A small shift whose initial- and final-state parts nearly cancel can be off by a larger one. A member with unlike atoms of an element gives the sort that its note names. Unless the quantity names an element, that atom can be of another element from one member to the next, as the one that binds comes first. Outside metals each face has its own zero, its vacuum level, so a change of binding energy between faces includes that of their potentials, and spectra wouldn't show it as it stands. Members can differ in their site and coverage, and their own records have the known errors."], "members": [{"member": "Co(CO)3(NO)", "note": "1s of C in Co(CO)3(NO), bonded to O and Co, and to Ir of the surface; its sort is unchecked against measurements", "r²SCAN": 285.94, "RPBE": 285.82, "PBEsol": 286.02}, {"member": "CoCp(CO)2", "note": "1s of C in CoCp(CO)2, bonded to O and Co, and to 3 Ir of the surface; its own record has a doubt; its sort is unchecked against measurements", "r²SCAN": 285.07, "RPBE": 285.11, "PBEsol": 285.32}, {"member": "CoCp2", "note": "1s of C in CoCp2, bonded to H and 2 C, and to Ir of the surface; its own record has a doubt; its sort is unchecked against measurements", "r²SCAN": 283.62, "RPBE": 283.71, "PBEsol": 283.82}], "agreement": {"margin": 0.1, "all methods": {"on_each_member's_sign": {"agree": 3, "disagree": 0}, "on_each_pair's_order": {"agree": 3, "disagree": 0}}, "RPBE against r²SCAN": {"on_each_member's_sign": {"agree": 3, "disagree": 0}, "on_each_pair's_order": {"agree": 3, "disagree": 0}, "mean_difference": 0.00333, "mean_absolute_difference_as_percent_of_the_mean_size": 0.0, "mean_absolute_difference_in_changes_between_members_as_percent_of_their_mean_size": 9.1}, "PBEsol against r²SCAN": {"on_each_member's_sign": {"agree": 3, "disagree": 0}, "on_each_pair's_order": {"agree": 3, "disagree": 0}, "mean_difference": 0.177, "mean_absolute_difference_as_percent_of_the_mean_size": 0.1, "mean_absolute_difference_in_changes_between_members_as_percent_of_their_mean_size": 7.3}}}, {"quantity": "O 1s binding energy from the Fermi level, in eV", "methods_and_checks": ["Plane-wave PAW DFT in VASP 6.6.1, as the difference of total energies with and without a core hole, corrected on a surface for the hole's periodic images. Each functional takes the same structure, which r²SCAN+rVV10 in our DFT code relaxed, mostly from a learned potential's proposal. Each element's binding energies are tied to one measured line, so the functionals' agreement on their size shows little, and it's their changes between members that test them. The runs have a frozen core, and on our test molecules r²SCAN's 2p shifts of Al, Si, P and S were on average 6 to 7% larger than all-electron PySCF's, by up to 0.6 eV, and some metals' were off by as large a share or more. A small shift whose initial- and final-state parts nearly cancel can be off by a larger one. A member with unlike atoms of an element gives the sort that its note names. Unless the quantity names an element, that atom can be of another element from one member to the next, as the one that binds comes first. Outside metals each face has its own zero, its vacuum level, so a change of binding energy between faces includes that of their potentials, and spectra wouldn't show it as it stands. Members can differ in their site and coverage, and their own records have the known errors."], "members": [{"member": "Co(CO)3(NO)", "note": "1s of O in Co(CO)3(NO), bonded to N; its own record has a doubt; its sort is unchecked against measurements", "r²SCAN": 532.75, "RPBE": 532.77, "PBEsol": 532.88}, {"member": "CoCp(CO)2", "note": "1s of O in CoCp(CO)2, bonded to C, and to Ir of the surface; its own record has a doubt; its sort is unchecked against measurements", "r²SCAN": 530.4, "RPBE": 530.45, "PBEsol": 530.61}], "agreement": {"margin": 0.1, "all methods": {"on_each_member's_sign": {"agree": 2, "disagree": 0}, "on_each_pair's_order": {"agree": 1, "disagree": 0}}, "RPBE against r²SCAN": {"on_each_member's_sign": {"agree": 2, "disagree": 0}, "on_each_pair's_order": {"agree": 1, "disagree": 0}, "mean_difference": 0.035, "mean_absolute_difference_as_percent_of_the_mean_size": 0.0, "mean_absolute_difference_in_changes_between_members_as_percent_of_their_mean_size": 1.3}, "PBEsol against r²SCAN": {"on_each_member's_sign": {"agree": 2, "disagree": 0}, "on_each_pair's_order": {"agree": 1, "disagree": 0}, "mean_difference": 0.17, "mean_absolute_difference_as_percent_of_the_mean_size": 0.0, "mean_absolute_difference_in_changes_between_members_as_percent_of_their_mean_size": 3.4}}}, {"quantity": "shift from the substrate's own line, of a surface atom that the species has changed, in eV", "methods_and_checks": ["Plane-wave PAW DFT in VASP 6.6.1, as the difference of total energies with and without a core hole, corrected on a surface for the hole's periodic images. Each functional takes the same structure, which r²SCAN+rVV10 in our DFT code relaxed, mostly from a learned potential's proposal. Each element's binding energies are tied to one measured line, so the functionals' agreement on their size shows little, and it's their changes between members that test them. The runs have a frozen core, and on our test molecules r²SCAN's 2p shifts of Al, Si, P and S were on average 6 to 7% larger than all-electron PySCF's, by up to 0.6 eV, and some metals' were off by as large a share or more. A small shift whose initial- and final-state parts nearly cancel can be off by a larger one. A member with unlike atoms of an element gives the sort that its note names. Unless the quantity names an element, that atom can be of another element from one member to the next, as the one that binds comes first. Outside metals each face has its own zero, its vacuum level, so a change of binding energy between faces includes that of their potentials, and spectra wouldn't show it as it stands. Members can differ in their site and coverage, and their own records have the known errors."], "members": [{"member": "Co(CO)3(NO)", "note": "4f7/2 of surface Ir bonded to 9 Ir, and to C of the species; its sort is unchecked against measurements", "r²SCAN": 0.06, "RPBE": 0.04, "PBEsol": 0.03}, {"member": "CoCp(CO)2", "note": "4f7/2 of surface Ir bonded to 9 Ir, and to C of the species; the mean of 1 at -0.43 and 1 at 0.06 in r²SCAN; its own record has a doubt; its sort is unchecked against measurements", "r²SCAN": -0.18, "RPBE": -0.19, "PBEsol": -0.19}, {"member": "CoCp2", "note": "4f7/2 of surface Ir bonded to 9 Ir, and to C of the species; its own record has a doubt; its sort is unchecked against measurements", "r²SCAN": -0.38, "RPBE": -0.36, "PBEsol": -0.36}], "agreement": {"margin": 0.1, "all methods": {"on_each_member's_sign": {"agree": 2, "disagree": 0, "too_close_to_tell": 1}, "on_each_pair's_order": {"agree": 3, "disagree": 0}}, "RPBE against r²SCAN": {"on_each_member's_sign": {"agree": 2, "disagree": 0, "too_close_to_tell": 1}, "on_each_pair's_order": {"agree": 3, "disagree": 0}, "mean_difference": -0.00333, "mean_absolute_difference_as_percent_of_the_mean_size": 8.1, "mean_absolute_difference_in_changes_between_members_as_percent_of_their_mean_size": 9.1}, "PBEsol against r²SCAN": {"on_each_member's_sign": {"agree": 2, "disagree": 0, "too_close_to_tell": 1}, "on_each_pair's_order": {"agree": 3, "disagree": 0}, "mean_difference": -0.00667, "mean_absolute_difference_as_percent_of_the_mean_size": 9.7, "mean_absolute_difference_in_changes_between_members_as_percent_of_their_mean_size": 11.4}}}]}